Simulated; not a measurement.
{"formula": "CaMg2Bi2", "space_group": "P-3m1", "property": "dielectric response", "method": {"name": "r²SCAN perturbation theory for the field, and r²SCAN+rVV10 finite displacements for the vibrations, at 0 K", "program": "dft", "known_error": "In our tests against measurements, in r²SCAN, electronic permittivities of main-group and closed-shell compounds were typically 4% too high (65 crystals), and static ones under 20 were 4% off (85, mostly measured at room temperature)."}, "notes": ["In our tests on crystals that have gaps under 1.5 eV and no Pb or Bi, the electronic permittivity was up to 40% off.", "The indices and the reflectance, at normal incidence, hold well below the gap and above the vibrations, and the polarisability is by Clausius and Mossotti's relation. A single permittivity is a mean over directions, and the single index and the reflectance follow from the mean electronic permittivity. The principal indices are listed lowest first, and the birefringence is their spread.", "Tensors have x along a and y in the plane of a and b, and a Born tensor is that of the atom at its site's listed position, with a row for each direction of the field.", "The listed frequencies are harmonic, at Γ and transverse, with each degenerate set given once. Stability away from Γ wasn't calculated.", "The remaining notes are on the crystal's structure and ground state.", "The ground state's two gaps alone don't show whether spin–orbit coupling has inverted the bands.", "Without spin–orbit coupling, the gap in r²SCAN+rVV10 of a compound of Pb, Bi or Po can be far wider than the real one, as it is in PbTe and Bi₂Te₃.", "With spin–orbit coupling a gap in r²SCAN+rVV10 is usually too narrow, unless the bands are inverted, so it needn't be nearer the real one than the gap without."], "caution": "Some of these results are doubtful; see the notes after them.", "structure": {"cell": {"a": 4.735, "c": 7.652}, "sites": [["Ca", "1a", 0, 0, 0], ["Mg", "2d", "1/3", "2/3", 0.3715], ["Bi", "2d", "1/3", "2/3", 0.7591]], "relaxed_in": "r²SCAN+rVV10", "starting_structure": "a measured one from the Crystallography Open Database"}, "values": {"static_permittivity": 16.7, "electronic_permittivity": 10.8, "ionic_permittivity": 5.9, "refractive_index": 3.28, "principal_refractive_indices": [3.253, 3.253, 3.332], "birefringence": 0.079, "reflectance_below_the_gap": 0.284, "electronic_polarisability_Å3_per_formula_unit": 27.1, "static_permittivity_tensor": [[16.0, 0, 0], [0, 16.0, 0], [0, 0, 17.9]], "electronic_permittivity_tensor": [[10.6, 0, 0], [0, 10.6, 0], [0, 0, 11.1]], "born_charges_e": [{"site": "Ca", "mean": 2.53, "tensor": [[2.42, 0, 0], [0, 2.42, 0], [0, 0, 2.76]]}, {"site": "Mg", "mean": 1.73, "tensor": [[1.77, 0, 0], [0, 1.77, 0], [0, 0, 1.63]]}, {"site": "Bi", "mean": -2.99, "tensor": [[-2.99, 0, 0], [0, -2.99, 0], [0, 0, -3.01]]}], "infrared_active_frequencies_cm-1": [136, 148, 205, 242], "permittivity_that_each_adds": [1.87, 2.14, 1.77, 0.13], "other_optical_frequencies_cm-1": [60, 88, 211, 225], "highest_polar_longitudinal_frequency_cm-1": 248}, "ground_state": {"method": "r²SCAN+rVV10", "program": "dft", "energy_above_hull_meV_per_atom": 0, "magnetic_order": "none"}, "notes_on_the_results": {"notes": ["Of the 5.90 that the ions add to the mean permittivity, 2.14 comes from the vibration at 148 cm⁻¹ (kinetic energy 72% Ca, 15% Bi and 13% Mg), 1.87 from that at 136 cm⁻¹ (92% Ca) and 1.77 from that at 205 cm⁻¹ (89% Mg and 11% Bi). The polar vibrations' mean frequency, weighted by what each adds and taken over inverse squares, is 156 cm⁻¹.", "The lowest optical vibration's kinetic energy is 94% Bi, and the highest one's 77% Mg and 20% Ca.", "Spin–orbit coupling more than halves the gap in r²SCAN+rVV10, so these values, which leave it out, may be far off.", "The structure's symmetry forbids piezoelectricity."]}, "run_times": {"this_property": ["r²SCAN+rVV10 finite-difference Γ-point phonons with their ground state (5 atoms, 196 k-points): 58 s on 16 vCPUs (AMD EPYC).", "r²SCAN DFPT permittivity and Born charges with their ground state (5 atoms, 196 k-points, 1,568-point k-mesh for the field's response in a reduced basis): 2.4 min on 16 vCPUs (AMD EPYC).", "Together these used 54 vCPU-minutes."]}}